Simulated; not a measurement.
{"formula": "Ti3In", "space_group": "P6_3/mmc", "property": "Raman spectrum", "method": {"name": "harmonic modes at Γ, from force constants by perturbation theory in r²SCAN", "program": "The DFT code, with our own scripts for the modes and their symmetries", "known_error": "In our tests on 8 metals, half of 23 measured Raman lines were met within 2.1%, but three were 13 to 15% off."}, "notes": ["The lines' areas aren't calculated.", "The k-points can move a metal's low modes far: in our tests a denser mesh raised one by half in one metal, and made a large imaginary one real in another.", "The remaining notes are on the crystal's structure and ground state.", "A real form can lie above another if it is made at high pressure or temperature. DFT can also misrank two forms, as r²SCAN puts rutile above anatase, and hcp Co above bcc."], "caution": "Some of these results are doubtful; see the notes after them.", "values": {"lines_allowed_by_symmetry": 5, "strongest_line_cm-1": null, "strongest_line_percent_of_area": null, "strongest_line_efficiency_1e-9_per_cm_per_sr": null, "total_efficiency_1e-9_per_cm_per_sr": null, "lines": [{"frequency_cm-1": 90, "symmetry": "E2g", "kinetic_energy_and_motion": "In 61%, Ti 39%"}, {"frequency_cm-1": 144, "symmetry": "E2g", "kinetic_energy_and_motion": "Ti 91%"}, {"frequency_cm-1": 159, "symmetry": "E1g", "kinetic_energy_and_motion": "Ti 100%"}, {"frequency_cm-1": 230, "symmetry": "E2g", "kinetic_energy_and_motion": "Ti 69%, In 31%"}, {"frequency_cm-1": 237, "symmetry": "A1g", "kinetic_energy_and_motion": "Ti 100%"}], "optical_modes_by_where_symmetry_allows_them": {"Raman": "A1g + E1g + 3E2g", "infrared": "A2u + 2E1u", "neither Raman nor infrared": "A2g + 2B1g + B1u + B2u + E2u"}}, "structure": {"cell": {"a": 5.9, "c": 4.771}, "sites": [["Ti", "6h", 0.8345, 0.669, 0.25], ["In", "2c", "1/3", "2/3", 0.25]], "relaxed_in": "r²SCAN", "starting_structure": "a calculated one from the Materials Project"}, "ground_state": {"method": "r²SCAN", "program": "dft", "energy_above_hull_meV_per_atom": 20, "magnetic_order": "none"}, "notes_on_the_results": {"notes": ["In r²SCAN the crystal has no gap, so any laser would be in resonance.", "A separate calculation of its harmonic spectrum, by frozen waves, found no imaginary mode at its own wavevectors.", "The remaining notes are on the crystal's structure and ground state.", "The crystal lies 20 meV per atom above another structure of this formula, one from the Materials Project in space group I4/mmm."]}, "run_times": {"this_property": ["r²SCAN DFPT Γ-point phonons with their ground state (8 atoms, 891 k-points): 7.7 min on 16 vCPUs (AMD EPYC)."]}}